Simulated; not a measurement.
{"formula": "HoFeO3", "space_group": "Pnma", "property": "relaxed structure and ground state", "method": {"name": "B3LYP", "program": "our DFT code", "in_general": "The crystal is relaxed with density functional theory in our DFT code, a plane-wave PAW code, using B3LYP, a hybrid functional that was fitted to molecules, with a fifth of exact exchange, with spin. DFT starts from a learned potential's guess (PET-MAD or PET-OMat) where that lies near the starting structure, and from the starting structure too where the guess goes far. A few collinear magnetic orders are tried wherever a moment survives, and the relaxation keeps the starting symmetry unless such an order lowers it. All this is at 0 K, for perfectly ordered crystals, without zero-point energy, spin–orbit coupling, a Hubbard U or long-range dispersion forces. Here r²SCAN relaxes each crystal first and searches its magnetic orders. B3LYP then relaxes it again on a coarser k-mesh, and its energy is corrected to the usual mesh by the change that r²SCAN shows between the two. In HSE06, where we tested it, that leaves an error of about 2 meV per atom in an insulator, and up to 20 in a metal. Where both functionals give a crystal no moments and a gap of over 0.15 eV, and r²SCAN shows that the coarser mesh displaces its structure, that is corrected in the same way.", "caveats": ["Holding 4f in the core can leave false steps in formation energy against La and Lu, which keep it in the valence. We haven't measured them in B3LYP. A frozen 4f shell overstates the lanthanides' contraction. In our r²SCAN tests against measured cells, insulators' volumes were typically 2% too large with Pr or Nd and 1 to 2% too small with Dy to Tm, against 0.5% too large with Y, La or Lu.", "Our PAW files hold the 4f electrons of Ho in the core, as those of a trivalent ion, so its 4f moments and levels are left out unless a method treats that shell by name."]}, "notes": ["Ho is calculated as trivalent, with its 4f electrons held in the core, so their moment and levels are left out. Its PAW file is pslibrary's, regenerated by Quantum ESPRESSO 7.5's atomic code with an added f projector that was set by agreement with VASP.", "Holding 4f in the core can leave false steps in formation energy against La and Lu, which keep it in the valence. We haven't measured them in B3LYP. A frozen 4f shell overstates the lanthanides' contraction. In our r²SCAN tests against measured cells, insulators' volumes were typically 2% too large with Pr or Nd and 1 to 2% too small with Dy to Tm, against 0.5% too large with Y, La or Lu."], "values": {"volume_Å3_per_atom": 11.41, "density_g_per_cm3": 7.82, "formation_energy_eV_per_atom": -2.864, "band_gap_eV": 3.54, "least_direct_gap_eV": 3.54, "magnetic_order_without_4f_moments": "antiferromagnetic", "net_spin_moment_without_4f_moments_μB_per_formula_unit": 0.0, "largest_atomic_spin_moment_without_4f_moments_μB": 3.92}, "structure": {"cell": {"a": 5.618, "b": 7.671, "c": 5.296}, "sites": [["Ho", "4c", 0.0695, 0.25, 0.4802], ["Fe", "4a", 0, 0, 0], ["O", "4c", 0.4565, 0.25, 0.6169], ["O", "8d", 0.1951, 0.5601, 0.6936]], "relaxed_in": "B3LYP", "starting_structure": "a measured one from the Crystallography Open Database", "before_relaxation": {"space_group": "Pnma", "cell": {"a": 5.591, "b": 7.602, "c": 5.278}, "sites": [["Ho", "4c", 0.068, 0.25, 0.4822], ["Fe", "4a", 0, 0, 0], ["O", "4c", 0.4605, 0.25, 0.6091], ["O", "8d", 0.1948, 0.556, 0.6924]]}}, "measured": ["Measured at an unlisted temperature: a = 5.591 Å, b = 7.602 Å and c = 5.278 Å (Marezio et al., Acta Crystallographica B 26, 2008, 1970; COD 2107086). The relaxed volume is 1.7% larger. In the measured cell, the relaxed fractional coordinates put every atom within 0.05 Å of its measured place."], "notes_on_the_results": {"notes": ["Relaxed HoFeO₃: space group Pnma, 20 atoms in the primitive cell, 11.41 Å³ per atom, 7.82 g/cm³", "Neighbours: Ho has 8 O at 2.23 to 2.73 Å [1 more O at 3.22 Å]. Fe has 6 O (2 at 2.01, 2 at 2.03 and 2 at 2.05 Å) [FeO₆ octahedron]. O1 has 2 Fe at 2.03 Å and 2 Ho at 2.23 and 2.29 Å. O2 has 2 Fe at 2.01 and 2.05 Å (144° apart) and 3 Ho (1 at 2.28, 1 at 2.48 and 1 at 2.73 Å). The shortest Ho–Fe distance is 3.09 Å, Ho–Ho 3.72 Å and Fe–Fe 3.84 Å.", "Formation energy: −2.864 eV per atom, from hcp Ho (space group P6_3/mmc, with weak antiferromagnetic 5d moments in B3LYP), ferromagnetic bcc Fe (space group Im-3m) and O₂ molecules.", "Magnetism: antiferromagnetic, with no net moment. Spins are opposed in all of the Fe–Fe pairs at 3.84 Å and in all at 3.86 Å. The spins form alternating (110) layers, 2.3 Å apart. The pairs that O bridges at over 140° are Fe–O–Fe at 3.84 Å (142°) and 3.86 Å (144°), all opposed. The moments within atomic spheres, whose radii are about 0.4 of each atom's shortest bond and so grow with it, are Fe ±3.92 μB. Ho's 4f moment is left out, since its 4f electrons are held in the core. r²SCAN searched the magnetic orders from 18 collinear starts, and its best with opposed spins was then relaxed in B3LYP, as were parallel spins. In B3LYP it lies 206 meV per Fe below them. In r²SCAN itself, the best order with opposed spins lies 280 meV per Fe below parallel spins.", "r²SCAN had relaxed the crystal to 11.06 Å³ per atom.", "Band gap (B3LYP): 3.54 eV, direct, at the zone-boundary point k = (0, 0.5, 0.5). On this structure r²SCAN's gap is 1.71 eV, and direct. Here k is in the reciprocal axes of the conventional cell."]}, "run_times": {"this_calculation": ["The learned potential PET-OMat, first guess at the structure, which DFT may not use (20 atoms): 7 s on 4 vCPUs (AMD EPYC).", "Our DFT code, r²SCAN single point, 7 runs (20 atoms): from 16 s (72 k-points, light settings) to 40 s (24 k-points, spin-polarised) on 4 vCPUs, summing to 3.5 min.", "Our DFT code, r²SCAN single point, 21 runs (spin-polarised): from 10 s (20 atoms, 72 k-points, light settings) to 31 s (40 atoms, 36 k-points, light settings) on 16 vCPUs, summing to 6.2 min.", "Our DFT code, r²SCAN relaxation, 2 runs (20 atoms, spin-polarised): 36 s (54 k-points, 7 steps) and 37 s (90 k-points, 6 steps) on 16 vCPUs (AMD EPYC).", "Our DFT code, B3LYP single point, 4 runs (20 atoms, 24 k-points, spin-polarised): 65 s to 1.9 min each on 16 vCPUs (AMD EPYC), summing to 6.2 min.", "Our DFT code, PBEsol+U single point, 2 runs (20 atoms, 18 k-points, spin-polarised): 6 to 13 s each on 4 vCPUs.", "Our DFT code, B3LYP relaxation, 2 runs (20 atoms, 24 k-points, spin-polarised): 6.2 min (6 steps) and 12 min (7 steps) on 16 vCPUs.", "Our DFT code, r²SCAN single point with band energies, 2 runs (20 atoms, 180 k-points, spin-polarised): 23 s (bands at 5 k-points) and 41 s (bands at 101 k-points) on 16 vCPUs (AMD EPYC).", "Our DFT code, B3LYP single point with band energies (20 atoms, 32 k-points, bands at 1 k-point, spin-polarised): 2.2 min on 16 vCPUs (AMD EPYC).", "Together these used 9.7 vCPU-hours."]}}